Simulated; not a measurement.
{"formula": "ScUSe4", "space_group": "P2/m", "property": "magnetic ordering temperature, exchange couplings and magnons", "method": {"name": "r²SCAN+rVV10 fit to collinear orders' energies, with a classical Monte Carlo", "program": "The DFT code and UppASD 6.0.2", "known_error": "Our tests had too few crystals with such spins to give its error."}, "notes": ["The couplings are from the energies of collinear orders, with the relaxed crystal held. 18 runs were made, in cells of up to 24 atoms. The k-meshes have 30 to 72 points.", "The Curie–Weiss temperature is much rougher than an ordering temperature, and can have the wrong sign where couplings compete.", "With the same couplings, quantum spins S would have mean-field and Curie–Weiss temperatures (S + 1)/S times as large as these classical ones.", "The remaining notes are on the crystal's structure and ground state.", "A partly filled 5f shell has several states in r²SCAN, and a calculation can end in one that is up to 0.1 eV per atom above the lowest, with another gap and another ranking of the magnetic orders.", "The ground state's moments on uranium are the spins alone, without the orbital moments that spin–orbit coupling brings. The real moments on uranium, and their order, may be quite different, or they may vanish.", "r²SCAN puts the filled 5f levels of uranium too high and the empty ones too low, so the real gap may be much wider than r²SCAN's.", "r²SCAN+rVV10 can choose the wrong magnetic order, or give one to a crystal that really has none."], "caution": "Some of these results are doubtful; see the notes after them.", "structure": {"cell": {"a": 6.135, "b": 4.018, "c": 6.746, "beta": 89.81}, "sites": [["Sc", "1a", 0, 0, 0], ["U", "1f", 0, 0.5, 0.5], ["Se", "2m", 0.2501, 0, 0.3294], ["Se", "2n", 0.2417, 0.5, 0.8353]], "relaxed_in": "r²SCAN+rVV10", "starting_structure": "a calculated one from the Alexandria database"}, "values": {"neel_temperature_K": null}, "ground_state": {"method": "r²SCAN+rVV10", "program": "dft", "energy_above_hull_meV_per_atom": 56, "magnetic_order": "antiferromagnetic"}, "notes_on_the_results": {"notes": ["Because of the f moments of U, none of the figures below is given as a value.", "They are fitted to E = −Σ J e·e over pairs of unit vectors, so a positive J favours parallel spins. There are 6 couplings, out to 8.0 Å, which take in those of longer bonds. Of the couplings, 4 are too small to tell from none, and taken as none. The fit misses the energies by 1.1 meV per spin, where those energies span 20 meV per spin. So large a misfit could hide weak couplings that matter, so the results are rough. The spins are U 1.0 μB, as their shares of the net moment when all are parallel. Spin–orbit coupling is left out, and the functional describes the f moments of U badly, so what follows may be far from the truth.", "The chief couplings in meV, each with the first atom's number of such neighbours and how their spins lie: U–U −5.60 (2 at 4.02 Å, opposed), −1.62 (4 at 7.85 Å, opposed).", "All of one atom's couplings add up to: U +17.7 meV. In such a sum each counts as positive where it favours this order. In the model, parallel spins lie 18 meV per spin above this order, with the structure held.", "In the model this order is stable against every small turn, so no spiral, canting or other order lies lower.", "In a classical Monte Carlo (UppASD) it orders at 31 K, against 68 K in mean field. In one direction its order has next to no stiffness, since its layers or chains are hardly coupled or since couplings cancel, and a lone layer or chain of such spins never quite orders. So the Monte Carlo's figure is only an estimate: the temperature at which the order spreads across the finite sample that was simulated, or across one of its layers. Whether and where the real crystal orders would depend on its anisotropy and on quantum fluctuations, which are left out. The Curie–Weiss temperature is −68 K for these classical spins.", "Magnons, by UppASD's linear spin-wave theory without anisotropy: their band is 35 meV wide, and long waves travel at 22 km/s in the fastest direction. The long waves' speed in the slowest direction couldn't be settled."]}, "run_times": {"this_property": ["r²SCAN+rVV10 single point, 18 runs (spin-polarised): from 10 s (12 atoms, 60 k-points) to 40 s (24 atoms, 36 k-points) on 16 vCPUs, summing to 5.4 min.", "UppASD, classical Heisenberg Monte Carlo temperature scan with the model's ground state and spin waves (2 spins and 6 couplings per cell, supercells of some thousands of spins): 22 s on 16 vCPUs (Intel Xeon).", "Together these used 92 vCPU-minutes."]}}